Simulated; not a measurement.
{"formula": "Sr3Ca2Bi3", "space_group": "P6_3/mcm", "property": "electric field gradients and quadrupole couplings", "method": {"name": "r²SCAN+rVV10", "program": "dft", "known_error": "In our tests on 74 crystals, none a known magnet or with a U, 83 quadrupole couplings lay typically 10% from the measured ones, but small ones can be far off, and in four salts with nearly degenerate d orbitals Fe's Mössbauer splittings were mostly 1.6 to 3 times too large."}, "notes": ["The gradients are for atoms at rest. Vzz is the tensor's principal value of largest size. A coupling is the size of eQVzz/h, for the isotope's tabulated quadrupole moment Q (Stone, IAEA, INDC(NDS)-0833, 2021, and for Bi arXiv:2503.19488). The gradients are calculated with harder PAW data than usual, which can change the gradients at elements other than Bi by about a tenth.", "Spin–orbit coupling is left out, which can move the gradients at and beside Bi. In our tests it moved some heavy elements' by next to nothing, and Bi's in Bi₂Se₃ by over half.", "The gradients are those of the magnetic state, whose order, uneven filling of the orbitals or slight distortion can give a site a gradient or an asymmetry that the structure's symmetry forbids. Where it makes a site's atoms differ, the largest is given. An NQR line leaves out the hyperfine field of that order, which would split it."], "caution": "Some of these results are doubtful; see the notes after them.", "structure": {"cell": {"a": 9.513, "c": 7.194}, "sites": [["Sr", "6g", 0.252, 0, 0.25], ["Ca", "4d", "1/3", "2/3", 0], ["Bi", "6g", 0.6069, 0, 0.25]], "relaxed_in": "r²SCAN+rVV10", "starting_structure": "a calculated one, made by putting other elements into a structure from the Materials Project or the Crystallography Open Database and relaxing it with the learned potential PET-OMat"}, "values": {"sites": {"Sr": {"Vzz_1e21_V_per_m2": -3.97, "asymmetry": 0.46, "isotope": "87Sr", "quadrupole_coupling_size_MHz": 29.3, "highest_NQR_line_MHz": 4.8}, "Ca": {"Vzz_1e21_V_per_m2": 0.22, "asymmetry": 0.0, "isotope": "43Ca", "quadrupole_coupling_size_MHz": 0.222, "highest_NQR_line_MHz": 0.047}, "Bi": {"Vzz_1e21_V_per_m2": -19.5, "asymmetry": 0.05, "Vzz_axis": "at right angles to c (towards a neighbouring Sr)", "isotope": "209Bi", "quadrupole_coupling_size_MHz": 199, "highest_NQR_line_MHz": 33.2}}}, "ground_state": {"method": "r²SCAN+rVV10", "program": "dft", "energy_above_hull_meV_per_atom": 14, "magnetic_order": "ferromagnetic", "kind_of_order_is_decided_in_this_method": false}, "notes_on_the_results": {"notes": ["Among the atoms of Bi, Vzz lies along 3 different directions.", "By Löwdin's projections, Bi's p orbital along the axis of Vzz holds 1.37 electrons, and the two across it 1.33 each on average. These counts move charge from anions to cations, so they compare only between sites with like neighbours, and to about 0.03 electron. In our tests an imbalance of under 0.2 electron followed the gradient poorly.", "At Sr and Ca, a coarser mesh of k-points may change the gradient by up to a quarter, or by 0.04 × 10²¹ V/m² where it is small.", "The remaining notes are on the crystal's structure and ground state.", "The magnetic order is undecided, since a rougher run with opposed spins, which are slight within the atomic spheres, ended near or below parallel spins and wasn't followed up. DFT often gives a metal weak moments that the real one lacks, so this one's may not be real.", "The ground state's bands, in r²SCAN+rVV10, touch or overlap only slightly, and that functional can close a real gap."]}, "run_times": {"this_property": ["r²SCAN+rVV10 single point with electric field gradients, 2 runs (16 atoms, spin-polarised, 800 eV cutoff): 2.0 min (189 k-points) and 2.8 min (441 k-points) on 16 vCPUs (AMD EPYC).", "r²SCAN+rVV10 single point (16 atoms, 189 k-points, spin-polarised): 72 s on 16 vCPUs (AMD EPYC).", "Together these used 95 vCPU-minutes."]}}